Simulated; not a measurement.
{"formula": "Pd7Cu4Sn", "space_group": "P-3m1", "property": "relaxed structure and formation energy", "method": {"name": "r²SCAN", "program": "dft", "known_error": "On alloys and other crystals with few anions or none in our tests, it missed measured formation enthalpies by 0.05 eV per atom and volumes by 1.5% on average. Its competing phases and elements may have used any of our builds. Put on one zero, their energies agreed within 0.13 meV per atom in nine of ten, but about one magnetic run in fifty ended in another state."}, "notes": ["A learned potential took the relaxation's first steps, and DFT finished it. No distortion of lower symmetry was looked for, except any that an order of spins or orbitals brings, so the crystal may be unstable against one.", "The values with spin–orbit coupling rest on a further run, with no atom moved. All the others leave it out.", "The hull is built from a list of measured and predicted phases of these elements, in the same method. Most of those were relaxed by a learned potential and then loosely by DFT, which in a few left the potential's cell as it was.", "In our tests the cohesive energies of 22 transition metals missed by 0.4 eV per atom on average, and a compound carries its elements' errors in proportion.", "The states at the Fermi level are averaged over about 0.1 eV.", "A label such as Pd1 counts that element's sites, in the structure's order.", "The formation energy is relative to fcc Pd (ferromagnetic in r²SCAN, unlike the real metal; the moments lower that metal by about 10 meV per Pd atom), fcc Cu and grey Sn.", "Our list of phases has no other structure of this formula, so none was compared.", "r²SCAN puts grey tin, the reference for Sn, about 0.1 eV per atom too far below white tin, the metal (against the real difference in Mehl et al., arXiv:2010.07168). So a metal's formation energy can be about 0.1 eV too high for each Sn atom, as our fit to measured intermetallics also finds, with a wide scatter. That changes its energy above the hull only where elemental Sn is a competing phase."], "values": {"formation_energy_eV_per_atom": -0.183, "energy_above_hull_meV_per_atom": 66, "cohesive_energy_eV_per_atom": 4.15, "band_gap_eV": 0.0, "states_at_fermi_level_per_eV_per_atom": 0.37, "unenhanced_sommerfeld_coefficient_mJ_per_K2_per_mol_of_atoms": 0.87, "density_g_per_cm3": 10.82, "volume_Å3_per_atom": 14.3, "magnetic_order": "none", "formation_energy_with_spin_orbit_eV_per_atom": -0.181, "band_gap_with_spin_orbit_eV": 0.0, "states_at_fermi_level_with_spin_orbit_per_eV_per_atom": 0.37, "dimensions_of_bonding": 3, "is_polar": false, "nearest_neighbours_Å": {"Cu–Cu": 2.45, "Pd–Cu": 2.54, "Pd–Sn": 2.61}, "neighbours": {"Pd1": "6 Cu at 2.67 Å and 8 Pd (2 at 2.71 and 6 at 2.95 Å)", "Pd2": "6 Cu (3 at 2.59 and 3 at 3.05 Å), 1 Sn at 2.61 Å and 7 Pd (1 at 2.71, 3 at 2.73 and 3 at 3.00 Å)", "Pd3": "4 Cu (1 at 2.54 and 3 at 2.57 Å) and 7 Pd (3 at 2.73, 1 at 2.80 and 3 at 2.95 Å)", "Pd4": "3 Sn at 2.66 Å, 4 Cu (3 at 2.68 and 1 at 2.85 Å) and 7 Pd (1 at 2.80, 3 at 3.00 and 3 at 3.12 Å)", "Cu1": "1 Cu at 2.45 Å and 7 Pd (3 at 2.59, 3 at 2.68 and 1 at 2.85 Å)", "Cu2": "1 Cu at 2.45 Å and 10 Pd (7 at 2.54 to 2.67 and 3 at 3.05 Å)", "Sn": "8 Pd (2 at 2.61 and 6 at 2.66 Å) [cube]"}, "shortest_distances_of_other_pairs_Å": {"Cu–Sn": 3.14}, "lowest_mixture_of_other_formulas": [{"formula": "PdCu", "space_group": "Pm-3m", "share_of_atoms": 0.667, "formation_energy_eV_per_atom": -0.124, "structure_is_from": "the Materials Project"}, {"formula": "Pd3Sn", "space_group": "Pm-3m", "share_of_atoms": 0.333, "formation_energy_eV_per_atom": -0.5, "structure_is_from": "the Materials Project"}], "energy_above_that_mixture_meV_per_atom": 66}, "structure": {"cell": {"a": 4.315, "c": 10.639}, "sites": [["Pd", "1a", 0, 0, 0], ["Pd", "2c", 0, 0, 0.2547], ["Pd", "2d", "1/3", "2/3", 0.1486], ["Pd", "2d", "1/3", "2/3", 0.4117], ["Cu", "2d", "1/3", "2/3", 0.6799], ["Cu", "2d", "1/3", "2/3", 0.9101], ["Sn", "1b", 0, 0, 0.5]], "relaxed_in": "r²SCAN", "before_relaxation": {"source": "a calculated one from the Alexandria database", "space_group": "P-3m1", "cell": {"a": 4.371, "c": 10.743}, "sites": [["Pd", "1a", 0, 0, 0], ["Pd", "2c", 0, 0, 0.2544], ["Pd", "2d", "1/3", "2/3", 0.1491], ["Pd", "2d", "1/3", "2/3", 0.4125], ["Cu", "2d", "1/3", "2/3", 0.6791], ["Cu", "2d", "1/3", "2/3", 0.9097], ["Sn", "1b", 0, 0, 0.5]]}}, "notes_on_the_results": {"notes": ["No lower state came from starting with parallel spins."]}, "run_times": {"relaxation_and_ground_state": ["The learned potential PET-MAD, first guess at the structure, which DFT may not use (12 atoms): 14 s on 4 vCPUs (AMD EPYC).", "r²SCAN single point, 5 runs (12 atoms): from 14 s (81 k-points, spin-polarised) to 50 s (576 k-points) on 4 vCPUs (Intel Xeon), summing to 2.7 min.", "r²SCAN relaxation (12 atoms, 243 k-points, 4 steps): 6 s on 16 vCPUs (AMD EPYC).", "r²SCAN single point with band energies (12 atoms, 243 k-points, bands at 139 k-points): 8 s on 16 vCPUs (AMD EPYC).", "r²SCAN single point with density of states (12 atoms, 144 k-points, 1,152-point k-mesh for the density of states): 7 s on 16 vCPUs (AMD EPYC).", "r²SCAN+SOC single point with density of states (12 atoms, 144 k-points, 1,152-point k-mesh for the density of states): 35 s on 16 vCPUs (AMD EPYC).", "Together these used 27 vCPU-minutes."]}}